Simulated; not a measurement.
{"formula": "MgTeO4", "space_group": "P2/c", "property": "point defect", "of": {"defect": "O vacancy", "site": ["O", "4g", 0.24, 0.1229, 0.5949]}, "method": {"name": "HSE06 supercell at one k-point, with the atoms held where r²SCAN left them after a search in PBEsol, and corrected for its size", "program": "VASP 6.6.1, with our DFT code for the band gap and the permittivities, and pydefect 0.10.1 for the correction", "known_error": "Seven anion vacancies' levels were 0.5 eV from measured ones on average."}, "notes": ["VASP then ran HSE06 on three of the defect's structures and on the perfect cell, with the atoms held. Those are the states that were stable in r²SCAN or might become so, and the hybrid hasn't tested any other charge. The valence-band top is the perfect cell's highest level, moved by r²SCAN's step from its k-point to the true top, and the gap of 3.6 eV is HSE06's by our DFT code. These values leave out spin–orbit coupling, which hardly changes the ground state's gap.", "The remaining notes are on the crystal's structure and ground state.", "The gap in r²SCAN is typically 20 to 30% too narrow, by our tests."], "caution": "Some of these results are doubtful; see the notes after them.", "structure": {"cell": {"a": 4.689, "b": 5.599, "c": 5.038, "beta": 93.11}, "sites": [["Mg", "2e", 0, 0.1525, 0.25], ["Te", "2f", 0.5, 0.6662, 0.25], ["O", "4g", 0.24, 0.1229, 0.5949], ["O", "4g", 0.2818, 0.395, 0.0665]], "relaxed_in": "r²SCAN", "starting_structure": "a calculated one from the Materials Project"}, "values": {"host_band_gap_eV": 3.62, "stable_charges": [2, 1, 0], "further_charges_may_be_stable": true, "transition_levels": [{"charges": "+2/+1", "above_valence_band_eV": 1.0, "below_conduction_band_eV": 2.62}, {"charges": "+1/0", "above_valence_band_eV": 1.29, "below_conduction_band_eV": 2.33}]}, "ground_state": {"method": "r²SCAN", "program": "our DFT code", "energy_above_hull_meV_per_atom": 0, "magnetic_order": "none"}, "notes_on_the_results": {"notes": ["Charges from +2 to 0 were calculated, in a supercell of 96 atoms whose images lie 10.9 Å apart. There, at one mean-value k-point, away from Γ, VASP relaxed seven defect structures with PBEsol, and then, with r²SCAN, the best at each charge that the defect held. A relaxation stops, often at its first step in the second functional, once it is predicted to gain under 4 meV more in the first or 8 meV in the second, and that gain is counted. One that runs out of steps may have up to 50 meV left. The size correction (after Kumagai and Oba) uses a static permittivity of 8.5 to 11.0 by axis. Of two sites it is on the one that is lowest at a charge of +2, by 0.14 eV in PBEsol. Its other charges were started only there, and on another site its levels may differ.", "As the Fermi level rises through the gap, the defect's charge goes from +2 to +1, then 0. (+2/+1) lies 1.00 eV above the valence-band top and 2.62 eV below the conduction-band bottom. (+1/0) lies 1.29 eV above the valence-band top and 2.33 eV below the conduction-band bottom. No negative state was found to be stable in the gap.", "Counting from the valence-band top, the study from r²SCAN's energies, in the same gap, has (+2/+1) at 1.01 eV; (+1/0) at 1.40 eV.", "At a charge of +2, its nearest Te (at first 1.84 Å away) moves about 0.4 Å outwards, and its 2 nearest Mg (at first 2.02 to 2.09 Å away) move about 0.25 Å outwards. At a charge of +1, with one unpaired electron and 89% of the atoms' spin on one Te and four O, its nearest Te (at first 1.84 Å away) moves about 0.1 Å outwards, and its 2 nearest Mg (at first 2.02 to 2.09 Å away) move about 0.2 Å outwards. At a charge of 0, its nearest Te (at first 1.84 Å away) moves about 0.1 Å inwards, and its 2 nearest Mg (at first 2.02 to 2.09 Å away) move about 0.2 Å outwards.", "No run was made at a negative charge, since the search stops where PBEsol shows no level of the defect's own for more electrons, so such a state isn't ruled out.", "HSE06 often makes so wide a gap too narrow, by a few tenths of an eV or, in the widest, by over 2 eV, so levels may lie further from one edge or both than is given, and one just inside the true gap may be missed."]}, "run_times": {"this_property": ["Our DFT code, r²SCAN single point (12 atoms, 72 k-points): 8 s on 4 vCPUs (Intel Xeon Platinum 8488C).", "Our DFT code, HSE06 single point with band energies (12 atoms, 72 k-points, bands at 1 k-point): 50 s on 16 vCPUs (Intel Xeon).", "Our DFT code, r²SCAN single point with band energies (12 atoms, 160 k-points, bands at 4 k-points): 12 s on 4 vCPUs (Intel Xeon).", "Our DFT code, r²SCAN DFPT Γ-point phonons, permittivity and Born charges with their ground state (12 atoms, 108 k-points, further k-points of its own for the field's response): 76 s on 4 vCPUs (AMD EPYC).", "pydefect, finite-size charge corrections, 9 runs: 2 to 3 s each on 4 vCPUs, summing to 22 s.", "Its runs, timed or not, include those on the perfect crystal, and the semilocal search for the defect's structures."]}}